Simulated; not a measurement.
{"formula": "LaGaF6", "space_group": "R-3m", "property": "phonon spectrum", "method": {"name": "harmonic phonons by finite displacements in r²SCAN", "program": "Our DFT code for the forces and phonopy 4.13 for the interpolation, with our own scripts for the force constants and sums", "known_error": "In our tests of r²SCAN, 11 of 136 crystals with a measured structure had an imaginary mode, and in 7 crystals whose lowest mode was at 20i to 73i cm⁻¹, VASP's lay within 9 cm⁻¹ of it."}, "notes": ["The force constants are from frozen waves at 8 distinct wavevectors, on a superlattice that is at least 13 Å across.", "The LO–TO splitting is from Born charges and ε∞ found by perturbation theory in our DFT code with r²SCAN.", "The zone's boundary is listed only where a wave doubles the cell.", "The dispersion's lines are in the reciprocal axes of the conventional cell, and run from Γ up to the wave that doubles the primitive cell. A point with * is interpolated, which is least sure for the lowest branches, and can make a real mode imaginary. At ζ = 0 the longitudinal modes have their shift for that direction.", "A negative frequency is an imaginary one.", "Wavevectors q are in the reciprocal axes of the conventional cell. After ≡ comes the shortest equivalent one.", "The remaining notes are on the crystal's structure and ground state.", "The gap of a halide in r²SCAN is typically 25 to 35% too narrow, by our tests."], "caution": "Some of these results are doubtful; see the notes after them.", "structure": {"cell": {"a": 6.996, "c": 6.836}, "sites": [["La", "3a", 0, 0, 0], ["Ga", "3b", 0, 0, 0.5], ["F", "18h", 0.1207, 0.8793, 0.6723]], "relaxed_in": "r²SCAN", "starting_structure": "a calculated one from the Alexandria database"}, "values": {"has_imaginary_modes": true, "most_imaginary_frequency_cm-1": -71, "most_imaginary_at": "Γ", "highest_frequency_cm-1": 609, "optical_frequencies_at_gamma_cm-1": [-71, 100, 100, 123, 170, 170, 216, 216, 259, 259, 291, 295, 313, 316, 316, 461, 461, 483, 483, 516, 604], "frequencies_at_zone_boundary_cm-1": {"q = (0, 0, 3/2) ≡ (0, 1, 1/2)": [59, 59, 97, 115, 120, 134, 134, 151, 151, 186, 186, 251, 274, 274, 303, 339, 339, 358, 470, 470, 477, 477, 556, 590], "q = (1/2, 0, 1/2)": [66, 76, 78, 103, 115, 139, 144, 159, 183, 193, 233, 243, 263, 277, 306, 311, 336, 352, 392, 428, 509, 533, 581, 605], "q = (0, 1/2, 1)": [72, 72, 85, 90, 90, 143, 157, 162, 172, 185, 212, 243, 257, 263, 291, 338, 345, 357, 382, 479, 492, 546, 567, 578]}, "dispersion_cm-1": {"(ζ, 0, 0)": {"ζ = 0": [-71, 0, 0, 0, 100, 123, 170, 170, 182, 216, 238, 259, 291, 295, 305, 313, 316, 316, 461, 461, 483, 516, 577, 604], "ζ = 3/8*": [41, 44, 84, 92, 101, 116, 150, 168, 175, 214, 223, 227, 270, 287, 303, 323, 330, 342, 427, 446, 495, 546, 569, 595], "ζ = 3/4": [48, 72, 93, 97, 109, 116, 147, 156, 170, 201, 220, 240, 266, 267, 312, 334, 342, 343, 400, 417, 517, 545, 573, 583], "ζ = 9/8*": [57, 58, 85, 85, 109, 109, 152, 153, 172, 210, 215, 259, 262, 263, 316, 336, 340, 344, 391, 412, 525, 537, 573, 585], "ζ = 3/2": [72, 72, 85, 90, 90, 143, 157, 162, 172, 185, 212, 243, 257, 263, 291, 338, 345, 357, 382, 479, 492, 546, 567, 578]}, "(ζ, ζ, 0)": {"ζ = 0": [-71, 0, 0, 0, 100, 123, 170, 170, 182, 216, 238, 259, 291, 295, 305, 313, 316, 316, 461, 461, 483, 516, 577, 604], "ζ = 1/6*": [21, 38, 56, 79, 95, 122, 154, 164, 181, 216, 228, 249, 258, 295, 313, 313, 319, 341, 429, 466, 484, 538, 572, 598], "ζ = 1/4": [13, 55, 86, 106, 111, 121, 138, 165, 181, 208, 217, 239, 246, 294, 306, 323, 325, 350, 409, 471, 483, 551, 567, 592], "ζ = 1/3*": [19, 69, 84, 115, 117, 126, 143, 171, 181, 185, 218, 234, 241, 293, 294, 331, 333, 355, 394, 479, 481, 559, 560, 585], "ζ = 1/2": [72, 72, 85, 90, 90, 143, 157, 162, 172, 185, 212, 243, 257, 263, 291, 338, 345, 357, 382, 479, 492, 546, 567, 578]}, "(0, 0, ζ)": {"ζ = 0": [-71, 0, 0, 0, 100, 100, 170, 170, 216, 216, 228, 259, 259, 291, 295, 316, 316, 375, 461, 461, 483, 483, 577, 604], "ζ = 3/8*": [-54, 42, 42, 105, 105, 109, 146, 146, 206, 228, 228, 259, 259, 286, 289, 322, 322, 373, 413, 413, 521, 521, 566, 609], "ζ = 3/4*": [47, 64, 64, 99, 99, 115, 143, 143, 191, 228, 228, 259, 259, 272, 298, 334, 334, 355, 385, 385, 539, 539, 566, 601], "ζ = 9/8*": [50, 50, 85, 87, 116, 116, 157, 157, 160, 201, 201, 257, 268, 268, 316, 340, 340, 342, 413, 413, 522, 522, 570, 585], "ζ = 3/2": [59, 59, 97, 115, 120, 134, 134, 151, 151, 186, 186, 251, 274, 274, 303, 339, 339, 358, 470, 470, 477, 477, 556, 590]}}, "density_of_states": {"bin_width_cm-1": 40, "percent_of_modes": [1, 7, 13, 11, 7, 8, 9, 6, 12, 2, 4, 3, 4, 5, 7, 1], "percent_imaginary": 0.2}, "mean_frequency_cm-1": null, "zero_point_energy_meV_per_atom": null, "vibrational_entropy_J_per_K_mol_atoms": null, "isochoric_heat_capacity_J_per_K_mol_atoms": null}, "ground_state": {"method": "r²SCAN", "program": "our DFT code", "energy_above_hull_meV_per_atom": 49, "magnetic_order": "none"}, "notes_on_the_results": {"notes": ["There are imaginary modes at 1 of the 8 wavevectors that were calculated. The lowest calculated mode is 71i cm⁻¹ at Γ. It has 100% of its kinetic energy on F, and moves the atoms mostly perpendicular to c. F moves furthest. So the crystal would distort at 0 K, unless zero-point motion prevents it. Heat can make such a structure stable, which harmonic phonons can't show.", "The optical frequencies at Γ are without the shift of the longitudinal modes, which takes none above the highest.", "The sums over the modes don't count as values, since they need every mode to be real. With every imaginary mode, which is 0.2% of all, taken as a real one of the same size, the sums over the zone give a mean frequency of 274 cm⁻¹, a zero-point energy of 51.0 meV per atom, and at 298 K an entropy of 25.4 and a heat capacity of 21.0 J/(K·mol of atoms). The lowest gap in the spectrum runs from 375 to 382 cm⁻¹."]}, "run_times": {"this_property": ["Our DFT code, r²SCAN single point, 28 runs: from 3 s (8 atoms, 128 k-points) to 35 s (16 atoms, 64 k-points) on 4 vCPUs, summing to 7.2 min.", "Our DFT code, r²SCAN single point, 27 runs (32 atoms, 32 k-points): 7 to 45 s each on 16 vCPUs, summing to 6.4 min.", "Our DFT code, r²SCAN DFPT permittivity and Born charges with their ground state (8 atoms, 100 k-points, further k-points of its own for the field's response): 6 s on 4 vCPUs (AMD EPYC).", "phonopy, phonon spectrum and thermal properties from given force constants (8 atoms): 2 s on 4 vCPUs (AMD EPYC).", "phonopy, phonon density of states from given force constants (8 atoms): 2 s on 4 vCPUs (AMD EPYC).", "phonopy, phonon dispersion from given force constants (8 atoms): 2 s on 4 vCPUs (AMD EPYC).", "Together these used 2.2 vCPU-hours."]}}